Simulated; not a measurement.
{"step": "CHC* → C2* + H*", "face": "NiSi(010)", "about": "Part of a network of reactions for the thermal atomic layer deposition of NiSi on itself. The slab was cut from the crystal at rev-vdW-DF2's lattice (a = 5.156, b = 3.364, c = 5.600 Å), and is 6.7 Å thick, with its lowest 40% of atoms held and Ni and Si outermost. In rev-vdW-DF2 its surface energy is 16% above that of the lowest face that was tried, (111), at chemical potentials midway between those of the film's equilibria with its two neighbouring solids. In rev-vdW-DF2's tests of this slab with Cl, CO and an adatom, a finer k-mesh than the energies' moved an energy of adsorption by up to 0.01 eV (0.9%), a wider cell (where the site was the same) by 0.05 eV (3.9%), and more held layers by 0.03 eV (2.3%), where the percentages are of those energies' mean size. Large adsorbates in the wide cell also shift the top atoms sideways, by up to 0.5 Å, which those tests don't cover. ", "method": "Plane-wave PAW DFT in our DFT code. rev-vdW-DF2 made the structures and vibrations, from starts that learned potentials proposed, and r²SCAN+rVV10, optB88-vdW and RPBE are single points on those structures. optB88-vdW is close kin to rev-vdW-DF2, so their agreement shows little, and RPBE has no dispersion, so it binds large fragments too weakly. A star marks what is adsorbed. Each fragment is alone in its cell on a clean face, where a film that grows is crowded and rough. Energies are electronic, with no zero-point energy unless they say so. The slab is Ni40Si40, with its lowest 32 atoms held, in a cell of 1.16 nm² by 22.5 Å, with a dipole correction. Its k-mesh is 2×2 shifted for structures and 3×3 shifted for energies, which are extrapolated from a Gaussian smearing of 0.2 eV. Each energy had a search for lower electronic states. rev-vdW-DF2's also tested for a magnet, and the other methods have spin only where it found one. Wavenumbers are with the slab held still, so by the reduced mass the stretch of a bond to one of its atoms is too low, by up to about half where that atom is much the lighter. Reactants and products are each at their lowest found, and apart, from runs that aren't among those timed here. Atoms count as bonded within 1.22 times the sum of their covalent radii plus 0.1 Å, and hollows of different stacking aren't told apart.", "search": "The learned potential PET-MAD began 18 scans and 40 guesses with the bonds half made, and refined the lowest, which it also tried at 24 other places. Another learned potential climbed from 32 copies of the lowest tops. DFT tried 2 of the lowest paths, and a lower one may exist. Moves between sites and conformers are taken to be faster than the step. One calculator jumped between all these structures, which is the likely cause of any warning on its trajectory's energy.", "known_errors": ["Against 15 barriers of small molecules on Ru, Rh, Ir and NiAl, derived from measurements (three are those of functionals that match molecular beams, one of them RPBE), the mean absolute error was 0.41 eV (46% of the mean size) in rev-vdW-DF2, 0.50 (55%) in r²SCAN+rVV10, 0.35 (39%) in optB88-vdW and 0.16 (18%) in RPBE. On average rev-vdW-DF2 put the 7 from the gas 0.56 eV (77%) too low, the 5 splittings on the surface 0.29 eV (31%) too low and the 3 recombinations 0.28 eV (22%) too high. In rev-vdW-DF2, 29 differences between them of over 0.2 eV (0.87 on average) were 58% off, and 86% had the right sign. So rev-vdW-DF2 missed our pass mark (0.2 eV and 25%, with differences under 50% off and 85% right in sign). RPBE met it. Trends between faces are barely tested. No measured case had a halogen, a precursor or a large ligand, or was on Mo or a silicide.", "A random 162 steps were searched again on PET-MAD alone, about three times as hard and from another seed. In rev-vdW-DF2 its top was over 0.1 eV lower (about 14% of a typical barrier) in 24, and that much higher in 11. Only 10 of the lower ones were converged saddles that lead to the products, and those were at most 0.5 eV lower.", "As a test of the program alone, VASP made r²SCAN+rVV10 single points on the same structures for 1099 steps of smaller fragments without spin. Its barriers differed from our DFT code's by a mean 0.004 eV (0.6% of their mean size), and by at most 0.03."], "outcome": "The top is a saddle that was converged on DFT's forces, with a negative curvature along its mode. DFT relaxations from its two sides gave the structures before and after it. Those could stop at 0.05 eV/Å, so either may be a shelf and no true minimum.", "top_above_the_reactants_eV": {"rev-vdW-DF2": 1.04, "r²SCAN+rVV10": 0.98, "optB88-vdW": 1.05, "RPBE": 1.1, "range": "0.12 eV, 12% of their mean size (0.07 eV without RPBE)"}, "reaction_energy_eV": {"rev-vdW-DF2": 0.37, "r²SCAN+rVV10": 0.17, "optB88-vdW": 0.31, "RPBE": 0.42, "range": "0.25 eV, 79% of their mean size (0.20 eV without RPBE)", "signs": "agree"}, "rates": {"about": "By transition-state theory, at kT/h over the highest in free energy of the top and the two sides, with no tunnelling, diffusion or count of equivalent paths. Where two fragments meet, a constant is per site, and is to be multiplied by both coverages. The adsorbate's atoms vibrate harmonically on a rigid slab, with imaginary modes and those under 50 cm⁻¹ raised to that, which understates the entropy of what is loosely bound.", "°C": [200, 300, 400], "forward": {"rev-vdW-DF2_zero_point_change_to_the_top_eV": -0.14, "rev-vdW-DF2_prefactor_over_the_top_at_300_°C_per_s": "1.7e+13", "log10_rate_constant_per_s": {"rev-vdW-DF2": [3.6, 5.3, 6.6], "r²SCAN+rVV10": [4.2, 5.9, 7.0], "optB88-vdW": [3.5, 5.3, 6.5], "RPBE": [3.0, 4.8, 6.2], "range": [1.2, 1.1, 0.8], "range_without_RPBE": [0.7, 0.6, 0.5]}}, "backward": {"rev-vdW-DF2_zero_point_change_to_the_top_eV": -0.05, "rev-vdW-DF2_prefactor_over_the_top_at_300_°C_per_s": "6.8e+12", "log10_rate_constant_per_s": {"rev-vdW-DF2": [6.2, 7.4, 8.2], "r²SCAN+rVV10": [4.8, 6.2, 7.2], "optB88-vdW": [5.5, 6.8, 7.7], "RPBE": [6.2, 7.4, 8.2], "range": [1.4, 1.2, 1.0], "range_without_RPBE": [1.4, 1.2, 1.0]}}}, "in_rev-vdW-DF2": {"apart": {"CHC*": "C to 1 Ni and 2 Si; C to 1 Ni and 1 Si", "C2*": "C to 2 Ni and 1 Si; C to 1 Ni and 1 Si", "H*": "H to 1 Si"}, "along_the_path": {"before": {"eV_against_the_top_on_the_structures_mesh": -0.87, "parting_C2–H3_Å": 1.09, "bonded": "C to 2 Ni and 2 Si; C to 1 Si"}, "top": {"eV_against_the_top_on_the_structures_mesh": 0.0, "parting_C2–H3_Å": 1.61, "bonded": "C to 1 Ni and 1 Si; C to 2 Ni and 1 Si; H to 1 Ni"}, "after": {"eV_against_the_top_on_the_structures_mesh": -0.27, "parting_C2–H3_Å": 2.41, "bonded": "C to 1 Ni and 1 Si; C to 2 Ni and 1 Si; H to 2 Ni"}}, "at_the_top": {"bonds_to_the_slab_Å": {"C1–Si(s)": [1.83], "C1–Ni(s)": [2.02], "C2–Si(s)": [1.88], "C2–Ni(s)": [2.02, 2.32], "H3–Ni(s)": [1.61]}, "own_bonds_Å": {"C1–C2": 1.32}, "bader_charge_e": -1.75, "bader_charges_e": {"C1": -0.9, "C2": -0.81, "H3": -0.04}, "work_function_eV": {"clean": 5.01, "with_it": 4.93}, "d_band_centre_of_the_bonded_atoms_when_clean_eV": -2.02, "largest_move_of_a_slab_atom_Å": 1.4, "wavenumbers_cm-1": "965i 195 313 392 445 619 768 1422 1545", "structure_Å": "C1 0.00 0.00 0.61; C2 -0.40 1.26 0.67; H3 0.74 2.40 0.76; Si(s) 0.01 -1.83 0.53; Ni(s) 1.51 1.20 0.02; Ni(s) -0.59 1.09 -1.63; Si(s) -1.95 2.12 0.05"}}, "doubts": ["Some of these results are doubtful; see the notes after them."], "notes_on_the_results": {"doubts": ["C2* moves an atom of the slab by 1.47 Å, so it doesn't simply lie on the face as that was cut.", "The top moves an atom of the slab by 1.4 Å, so it doesn't simply lie on the face as that was cut."]}, "run_times": ["a search for a fragment's poses with the learned potential PET-MAD (83 atoms): 180 s on 16 vCPUs (Intel Xeon).", "a search for a step's saddles with the learned potential PET-MAD (83 atoms): 476 s on 16 vCPUs (AMD EPYC).", "rev-vdW-DF2 search for a saddle and its ends in our DFT code, with the learned potential PET-MAD choosing the steps, 2 runs (83 atoms): 348 to 414 s each on 16 vCPUs (AMD EPYC).", "rev-vdW-DF2 relaxation of a slab in our DFT code (80 atoms): 40 s on 16 vCPUs (Intel Xeon).", "rev-vdW-DF2 single point on a slab in our DFT code, with a search for lower electronic states, 3 runs (80 to 83 atoms): 25 to 542 s each on 16 vCPUs (AMD EPYC, Intel Xeon).", "r²SCAN+rVV10 single point on a slab in our DFT code, with a search for lower electronic states, 2 runs (80 to 83 atoms): 243 to 271 s each on 16 vCPUs (Intel Xeon).", "optB88-vdW single point on a slab in our DFT code, with a search for lower electronic states, 2 runs (80 to 83 atoms): 48 to 59 s each on 16 vCPUs (AMD EPYC, Intel Xeon).", "RPBE single point on a slab in our DFT code, with a search for lower electronic states, 2 runs (80 to 83 atoms): 28 to 49 s each on 16 vCPUs (AMD EPYC).", "searches for saddles and their ends with a learned potential, and not DFT (83 atoms): 18 s on one shared H100.", "rev-vdW-DF2 force constants of an adsorbate by finite differences in our DFT code (83 atoms): 798 s on 16 vCPUs (Intel Xeon)."]}